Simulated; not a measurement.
{"formula": "Ba11In6O3", "space_group": "I4/mcm", "property": "Bader charges", "method": {"name": "r²SCAN, with Bader's analysis of the density", "program": "our DFT code", "known_error": "In our tests on over 100 crystals, our DFT code's and VASP's mean charges of an element differed by 0.01 e in the median, and by about 0.3 e at most, in perchlorates, where our DFT code's match a calculation with all the electrons."}, "notes": ["Sites are numbered by element in the order of the structure's list, and are given only where an element's atoms differ by 0.05 e or more.", "A Bader charge is not an oxidation state: in a salt it's usually smaller, and in an alloy it also counts how the atoms share the space.", "Our own script averages the atoms' charges, and gives any maximum of the density on a bond between two like atoms of a non-metal or metalloid to those atoms.", "Electrons between the atoms, as in an electride, count as an atom's unless the density has a maximum there."], "structure": {"cell": {"a": 15.485, "c": 11.207}, "sites": [["Ba", "4c", 0, 0, 0], ["Ba", "8h", 0.2305, 0.7305, 0], ["Ba", "16i", 0.1261, 0.1261, 0.25], ["Ba", "16l", 0.1257, 0.6257, 0.2967], ["In", "8h", 0.0655, 0.5655, 0], ["In", "16k", 0.0007, 0.7571, 0], ["O", "4a", 0, 0, 0.25], ["O", "8e", 0.25, 0.25, 0.25]], "relaxed_in": "r²SCAN", "starting_structure": "a calculated one from the Materials Project"}, "values": {"mean_charges_e": {"Ba": 1.15, "In": -1.37, "O": -1.5}, "charges_of_unlike_sites_e": {"Ba1": 1.18, "Ba2": 1.14, "Ba3": 1.17, "Ba4": 1.13, "In1": -0.88, "In2": -1.61}, "mean_basin_volumes_Å3": {"Ba": 30.6, "In": 47.2, "O": 17.4}}, "ground_state": {"method": "r²SCAN", "program": "our DFT code", "energy_above_hull_meV_per_atom": 0, "magnetic_order": "none"}, "run_times": {"this_property": ["Our DFT code, r²SCAN single point with Bader charges (40 atoms, 96 k-points): 37 s on 16 vCPUs (AMD EPYC)."]}}